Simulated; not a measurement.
{"formula": "La3As5O12", "space_group": "I-43m", "property": "band gap under pressure", "method": {"name": "r²SCAN, from cells of slightly less and more volume with the shape and atoms relaxed, at 0 K", "program": "dft", "known_error": "In our tests of r²SCAN on nine mostly stiff crystals without moments, the gap's dE/d ln V was on average 1.0 eV from the measured one and its dE/dP 7 meV per GPa, though a soft crystal's error per GPa can be many times that."}, "notes": ["The remaining notes are on the crystal's structure and ground state.", "The gap in r²SCAN is typically 20 to 30% too narrow, by our tests."], "caution": "Some of these results are doubtful; see the notes after them.", "values": {"gap_slope_with_pressure_meV_per_GPa": null, "gap_slope_with_log_volume_eV": null, "least_direct_gap_slope_with_log_volume_eV": -1.64, "hydrostatic_bulk_modulus_GPa": 61.9}, "structure": {"cell": {"a": 10.937}, "sites": [["La", "12d", 0.25, 0.5, 0], ["As", "8c", 0.2556, 0.2556, 0.2556], ["As", "12e", 0.2852, 0, 0], ["O", "24g", 0.0883, 0.0883, 0.3854], ["O", "24g", 0.1421, 0.1421, 0.6745]], "relaxed_in": "r²SCAN", "starting_structure": "a guess, made by putting other elements into a known structure and scaling its cell"}, "ground_state": {"method": "r²SCAN", "program": "dft", "energy_above_hull_meV_per_atom": 88, "band_gap_eV": 3.34, "magnetic_order": "none"}, "notes_on_the_results": {"notes": ["With 2% less and more volume (steps of 0.02 in ln V), and the shape and atoms relaxed, the pressure changes by +1.29 and −1.19 GPa, which is a bulk modulus of 61.9 GPa.", "The r²SCAN gap changes by +27 meV when squeezed and by −36 meV when stretched. Those make no single slope, as the top of the valence bands moves to another k-point when squeezed. The squeezed side alone gives a dE/d ln V of −1.35 eV and the stretched side −1.81, and neither counts as a result.", "The least direct gap changes by +30 meV when squeezed and by −36 meV when stretched, so its dE/d ln V is −1.64 eV and its dE/dP is 26.4 meV per GPa.", "A small strain leads to a lower energy, so the structure may be unstable, and these results are for it with its symmetry kept.", "The remaining notes are on the crystal's structure and ground state.", "Another structure of this formula, one built by analogy with a form of Gd₃As₅O₁₂, in space group R3m, lies 14 meV per atom below the crystal."]}, "run_times": {"this_property": ["r²SCAN relaxation in a fixed cell, 3 runs (40 atoms, 4×4×4 k-mesh): from 28 s (4 steps) to 41 s (5 steps) on 16 vCPUs (AMD EPYC), summing to 1.8 min.", "r²SCAN single point with band energies, 3 runs (40 atoms, 3×3×3 k-mesh, bands at 19 k-points): 20 to 26 s each on 16 vCPUs (AMD EPYC), summing to 67 s.", "Together these used 47 vCPU-minutes."]}}